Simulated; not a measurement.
{"material": "amorphous SiO₂/largely crystalline HfO₂ with an oxide layer of 75% La and 25% Sn", "family": "dipole layers between amorphous silica and largely crystalline hafnia", "design": {"dopant": "Sn", "codopant": "La", "share": 75}, "added_cations_1e14_per_cm2": {"La": 5.44, "Sn": 1.81}, "method": "Learned potentials made this structure. NEP89 quenched the two films, and PET-MAD relaxed them, and then, with every mass set to 25 u, melted the middle of the stack at 5000 K, held it at 3200 K for 4.5 ps, cooled it to 1400 K in 9 ps and then to 100 K, and relaxed it. r²SCAN at 500 eV (PAW, Γ point, dipole correction) then relaxed it for up to 12 steps, towards 0.12 eV/Å. Atoms tagged 0 stayed where the potentials put them, and those tagged 2 moved as one body. The undoped stacks' and crystalline oxides' values were calculated beforehand in the DFT code, with the same PAW files. A threshold shift is the vacuum step of a blank, which is the same stack with a layer of HfO₂, less this stack's.", "check_against_measurements": "This method missed its check: for six elements, differences between mean shifts were 0.32 V off, where 0.25 was allowed and predicting no change gives 0.44. That supports a large change's direction, and not its size. The other quantities are unchecked. No measured shift was compared for Sn.", "limits": "There is no silicon channel, gate metal or fixed charge, and the layer was put at the interface by hand. The potentials have no explicit long-range electrostatics. PET-MAD's energies favour large dipoles more than r²SCAN's do, so it probably exaggerates differences between layers. The slab's free faces can set its gap. The melt's height is fixed by an assumed volume for each oxide, which the added thickness mostly repeats.", "note": "This is one small glass. Its step scatters from glass to glass by 0.6 to 1.2 V, depending on the layer, so only the mean of many is a prediction. A state's shares are as the DFT code divides it among the atoms, and another division would give other shares.", "zero_of_the_shifts": "The blank only adds HfO₂ to HfO₂, which should shift nothing, yet its vacuum step lies 0.26 ± 0.05 V from that of the stack with no layer, for an unknown cause. So the zero of these shifts is unsure by about that much, and those from the blank were mostly more negative than the measured ones.", "threshold_shift_of_all_cells_V": {"mean": -0.511, "standard_error": 0.065, "cells": 123, "mean_from_the_stack_with_no_layer": -0.237}, "r2SCAN": {"vacuum_step_hafnia_less_silica_eV": -1.968, "slab_gap_eV": 3.43, "highest_filled_state_shares": {"O": 0.94, "Si": 0.03, "Hf": 0.0, "La": 0.03, "Sn": 0.0}, "lowest_empty_state_shares": {"O": 0.55, "Si": 0.03, "Hf": 0.12, "La": 0.11, "Sn": 0.19}, "threshold_shift_V": 1.421, "largest_force_left_eV_per_angstrom": 0.114, "dopants": {"La": {"effective_coordination_number": 5.08, "oxygen_bond_angstrom": 2.409, "share_of_its_oxygens_on_Si": 0.73, "share_of_its_oxygens_on_Hf": 0.37}, "Sn": {"effective_coordination_number": 5.76, "oxygen_bond_angstrom": 2.088, "share_of_its_oxygens_on_Si": 0.5, "share_of_its_oxygens_on_Hf": 0.4}}, "Si_O_Si_bridges": 38, "oxygens_on_one_Si": 20, "O_O_bonds": 0}, "structure_from_the_learned_potentials": {"cell_angstrom": [10.5, 10.5, 30.0], "elements": "O O Si Si O O O O O Si O O O Si Si Si O O Si O Si O O Si O Si O Si O O O O O O O Si Si O Si O Si Si Si O O O Si Si O Si O O O O Si O O Si O O O O O O Si O O O O O Si O Hf O O O O Hf Hf Hf O O O O O Hf O Hf O Hf O O O O Hf Hf O O Hf O O O Hf Hf Hf O O O O Hf O O Hf O O Hf Hf O O O O O O O O Hf O Hf O O O O Hf O O O Hf Hf O Hf O O Hf O La O O O La O O O La O Sn O O O Sn La O O O La La", "tags": "010111000101001111101011001110110110000000100001010000011011101101010011221212221111212121112222121211121222112221121122122111121112122122211212111111111111111111111", "positions_angstrom": [[4.548, 9.423, 6.505], [0.427, 3.035, 14.284], [1.286, 8.733, 9.114], [10.201, 3.24, 11.032], [4.659, 1.571, 13.17], [2.91, 1.12, 10.569], [8.358, 1.677, 8.676], [8.595, 7.397, 7.969], [8.01, 4.345, 7.781], [7.192, 7.262, 13.327], [7.079, 8.586, 6.016], [0.224, 1.64, 11.122], [4.397, 6.359, 8.892], [4.321, 5.8, 7.396], [3.884, 1.07, 14.536], [1.944, 6.856, 13.407], [9.008, 8.573, 10.441], [3.124, 6.218, 12.546], [1.33, 3.972, 13.352], [0.946, 1.65, 8.658], [9.336, 7.326, 9.455], [2.76, 8.645, 8.427], [5.792, 1.27, 9.882], [8.25, 1.297, 16.887], [8.089, 6.135, 5.79], [7.242, 4.876, 6.436], [4.247, 10.11, 15.194], [4.268, 1.879, 10.009], [0.792, 7.772, 12.823], [6.336, 0.711, 5.534], [2.834, 7.554, 14.62], [6.093, 7.691, 12.28], [6.229, 2.314, 7.573], [6.702, 1.583, 16.444], [9.308, 8.193, 18.572], [0.662, 1.818, 7.047], [0.393, 9.435, 6.44], [3.767, 2.085, 8.508], [6.037, 2.273, 5.975], [2.039, 2.406, 6.471], [8.977, 3.139, 8.245], [6.831, 1.205, 8.574], [1.352, 0.976, 10.097], [0.237, 0.528, 6.141], [6.647, 10.227, 7.953], [4.456, 2.57, 5.835], [3.451, 2.866, 7.09], [7.152, 5.941, 15.961], [1.895, 8.942, 5.998], [4.362, 3.102, 12.677], [9.952, 2.892, 6.962], [6.951, 3.549, 5.464], [3.434, 4.455, 7.372], [9.718, 8.455, 5.846], [8.378, 7.651, 6.382], [5.259, 4.288, 13.256], [4.339, 3.151, 11.042], [3.227, 8.516, 6.853], [8.127, 6.056, 12.735], [9.937, 3.584, 9.479], [1.312, 5.448, 14.126], [3.613, 6.975, 6.526], [3.643, 8.463, 17.469], [2.315, 0.967, 14.193], [6.135, 9.835, 6.455], [9.001, 5.968, 10.258], [0.512, 7.299, 9.291], [0.904, 4.046, 11.784], [0.296, 9.447, 8.053], [5.799, 5.492, 6.83], [8.113, 5.148, 11.366], [1.183, 9.831, 10.343], [1.426, 0.157, 23.006], [5.261, 8.911, 22.527], [6.254, 0.23, 20.912], [0.058, 0.161, 24.479], [9.14, 3.522, 20.673], [9.263, 1.907, 24.107], [1.425, 7.157, 23.005], [9.263, 8.906, 24.109], [1.041, 1.937, 18.97], [1.24, 7.519, 16.84], [3.928, 7.091, 19.888], [6.335, 6.627, 14.681], [5.306, 7.16, 24.485], [7.679, 3.722, 19.368], [8.118, 0.157, 24.535], [5.006, 5.448, 20.465], [2.538, 1.907, 22.723], [10.42, 5.375, 20.377], [6.36, 3.616, 20.965], [6.169, 2.396, 18.833], [0.058, 7.16, 24.48], [8.118, 3.658, 24.534], [4.01, 8.906, 24.11], [6.674, 7.157, 23.011], [1.16, 7.066, 20.685], [0.011, 5.413, 22.522], [2.262, 0.333, 19.017], [7.786, 1.908, 22.723], [6.42, 8.779, 18.902], [8.719, 5.776, 15.644], [5.176, 2.957, 17.13], [1.426, 3.657, 23.006], [10.194, 8.813, 20.339], [8.117, 7.156, 24.536], [5.306, 0.159, 24.484], [7.787, 5.408, 22.722], [2.906, 3.537, 13.358], [5.021, 1.875, 20.378], [7.788, 8.907, 22.723], [5.306, 3.659, 24.486], [4.01, 5.407, 24.112], [1.288, 5.371, 18.665], [1.201, 3.762, 20.791], [4.011, 1.906, 24.112], [7.698, 7.093, 19.186], [8.983, 5.26, 18.735], [0.011, 8.912, 22.523], [5.26, 5.412, 22.528], [6.428, 5.364, 19.062], [0.058, 3.659, 24.478], [2.865, 3.658, 24.534], [6.362, 7.176, 20.912], [3.803, 4.437, 17.478], [10.23, 1.751, 20.494], [9.064, 7.053, 20.74], [6.675, 0.156, 23.012], [9.232, 0.081, 20.287], [1.338, 9.024, 19.063], [3.867, 3.798, 20.246], [2.866, 0.157, 24.534], [5.24, 8.978, 20.449], [0.011, 1.912, 22.521], [2.539, 8.908, 22.719], [1.244, 0.276, 20.901], [9.262, 5.407, 24.108], [6.674, 3.658, 23.011], [5.259, 1.913, 22.528], [2.369, 3.58, 18.738], [3.716, 1.9, 18.538], [2.865, 7.157, 24.533], [2.222, 7.287, 18.665], [2.538, 5.408, 22.721], [9.817, 9.292, 12.345], [3.895, 10.468, 20.145], [7.146, 7.176, 17.044], [8.675, 2.373, 18.126], [10.061, 4.156, 16.572], [4.184, 2.281, 15.589], [8.197, 8.41, 13.945], [8.262, 10.176, 16.956], [9.554, 8.253, 16.238], [1.996, 0.249, 16.978], [0.951, 1.395, 15.574], [8.853, 3.711, 11.777], [0.519, 9.788, 15.116], [9.461, 1.763, 15.872], [2.38, 9.034, 15.913], [4.896, 6.124, 11.009], [6.29, 4.594, 16.305], [1.506, 3.075, 16.761], [6.697, 4.85, 10.755], [4.095, 5.316, 14.876], [5.969, 9.371, 16.729]]}, "structure_after_r2SCAN": {"cell_angstrom": [10.5, 10.5, 30.0], "elements": "O O Si Si O O O O O Si O O O Si Si Si O O Si O Si O O Si O Si O Si O O O O O O O Si Si O Si O Si Si Si O O O Si Si O Si O O O O Si O O Si O O O O O O Si O O O O O Si O Hf O O O O Hf Hf Hf O O O O O Hf O Hf O Hf O O O O Hf Hf O O Hf O O O Hf Hf Hf O O O O Hf O O Hf O O Hf Hf O O O O O O O O Hf O Hf O O O O Hf O O O Hf Hf O Hf O O Hf O La O O O La O O O La O Sn O O O Sn La O O O La La", "tags": "010111000101001111101011001110110110000000100001010000011011101101010011221212221111212121112222121211121222112221121122122111121112122122211212111111111111111111111", "positions_angstrom": [[4.548, 9.423, 6.505], [0.456, 3.03, 14.077], [1.286, 8.733, 9.114], [10.246, 3.249, 10.998], [4.717, 1.578, 13.046], [2.922, 1.139, 10.574], [8.358, 1.677, 8.676], [8.595, 7.397, 7.969], [8.01, 4.345, 7.781], [7.2, 7.318, 13.243], [7.079, 8.586, 6.016], [0.238, 1.642, 11.11], [4.397, 6.359, 8.892], [4.321, 5.8, 7.396], [3.881, 1.056, 14.362], [1.963, 6.861, 13.246], [9.009, 8.591, 10.424], [3.153, 6.21, 12.414], [1.402, 3.987, 13.205], [0.946, 1.65, 8.658], [9.345, 7.338, 9.452], [2.76, 8.645, 8.427], [5.8, 1.26, 9.885], [8.232, 1.339, 16.659], [8.089, 6.135, 5.79], [7.242, 4.876, 6.436], [4.222, 10.091, 15.014], [4.281, 1.884, 9.999], [0.801, 7.754, 12.665], [6.336, 0.711, 5.534], [2.838, 7.57, 14.464], [6.12, 7.793, 12.204], [6.229, 2.314, 7.573], [6.688, 1.618, 16.208], [9.273, 8.264, 18.415], [0.662, 1.818, 7.047], [0.393, 9.435, 6.44], [3.767, 2.085, 8.508], [6.037, 2.273, 5.975], [2.039, 2.406, 6.471], [8.977, 3.139, 8.245], [6.831, 1.205, 8.574], [1.373, 0.984, 10.088], [0.237, 0.528, 6.141], [6.647, 10.227, 7.953], [4.456, 2.57, 5.835], [3.451, 2.866, 7.09], [7.156, 5.967, 15.83], [1.895, 8.942, 5.998], [4.43, 3.128, 12.607], [9.952, 2.892, 6.962], [6.951, 3.549, 5.464], [3.434, 4.455, 7.372], [9.718, 8.455, 5.846], [8.378, 7.651, 6.382], [5.323, 4.295, 13.227], [4.367, 3.191, 10.981], [3.227, 8.516, 6.853], [8.094, 6.071, 12.692], [9.938, 3.592, 9.462], [1.347, 5.45, 13.993], [3.613, 6.975, 6.526], [3.612, 8.491, 17.302], [2.322, 0.979, 13.976], [6.135, 9.835, 6.455], [9.017, 5.974, 10.243], [0.512, 7.299, 9.291], [1.008, 4.058, 11.635], [0.296, 9.447, 8.053], [5.799, 5.492, 6.83], [8.151, 5.138, 11.345], [1.198, 9.844, 10.33], [1.378, 0.2, 22.813], [5.212, 8.954, 22.334], [6.209, 0.266, 20.72], [0.009, 0.203, 24.286], [9.104, 3.555, 20.464], [9.214, 1.949, 23.913], [1.377, 7.2, 22.812], [9.214, 8.948, 23.916], [1.033, 1.984, 18.767], [1.223, 7.56, 16.674], [3.901, 7.129, 19.705], [6.318, 6.691, 14.588], [5.258, 7.202, 24.292], [7.663, 3.769, 19.154], [8.069, 0.199, 24.341], [4.983, 5.478, 20.275], [2.489, 1.95, 22.529], [10.395, 5.409, 20.179], [6.332, 3.656, 20.762], [6.163, 2.414, 18.648], [0.01, 7.202, 24.286], [8.069, 3.7, 24.34], [3.962, 8.948, 23.917], [6.626, 7.2, 22.818], [1.126, 7.108, 20.497], [-0.038, 5.455, 22.328], [2.237, 0.372, 18.813], [7.737, 1.95, 22.53], [6.39, 8.813, 18.72], [8.724, 5.845, 15.492], [5.184, 2.941, 16.937], [1.377, 3.7, 22.812], [10.164, 8.874, 20.155], [8.069, 7.199, 24.342], [5.258, 0.201, 24.29], [7.738, 5.451, 22.529], [2.97, 3.552, 13.284], [5.001, 1.901, 20.177], [7.74, 8.949, 22.53], [5.258, 3.701, 24.292], [3.961, 5.449, 23.918], [1.288, 5.397, 18.481], [1.152, 3.788, 20.62], [3.962, 1.948, 23.919], [7.674, 7.136, 19.028], [8.97, 5.315, 18.551], [-0.037, 8.954, 22.329], [5.211, 5.454, 22.334], [6.404, 5.408, 18.886], [0.009, 3.701, 24.284], [2.817, 3.7, 24.34], [6.324, 7.217, 20.728], [3.8, 4.46, 17.212], [10.229, 1.81, 20.301], [9.036, 7.096, 20.574], [6.627, 0.199, 22.818], [9.22, 0.149, 20.104], [1.318, 9.068, 18.894], [3.842, 3.848, 20.004], [2.817, 0.199, 24.34], [5.193, 9.007, 20.252], [-0.038, 1.954, 22.327], [2.491, 8.95, 22.526], [1.225, 0.329, 20.708], [9.214, 5.449, 23.914], [6.626, 3.7, 22.818], [5.211, 1.955, 22.334], [2.361, 3.616, 18.482], [3.708, 1.931, 18.334], [2.816, 7.199, 24.339], [2.198, 7.328, 18.502], [2.489, 5.45, 22.528], [9.869, 9.393, 12.29], [3.868, 10.502, 19.932], [7.148, 7.194, 16.913], [8.646, 2.444, 17.864], [10.027, 4.153, 16.303], [4.149, 2.24, 15.447], [8.208, 8.448, 13.881], [8.238, 10.224, 16.773], [9.543, 8.286, 16.087], [1.964, 0.273, 16.776], [0.953, 1.407, 15.349], [8.947, 3.747, 11.806], [0.505, 9.817, 14.886], [9.446, 1.764, 15.636], [2.366, 9.046, 15.728], [4.997, 6.145, 10.964], [6.347, 4.6, 16.186], [1.489, 3.09, 16.548], [6.757, 4.77, 10.72], [4.077, 5.35, 14.793], [5.968, 9.364, 16.518]]}, "run_times": ["melt and quench of 2 cells with the learned potential PET-MAD, 64 runs (165 atoms): 2,073 to 5,273 s each on 4 vCPUs (AMD EPYC, Intel Xeon).", "r²SCAN relaxation, 128 runs (165 atoms): 131 to 2,076 s each on 16 vCPUs (AMD EPYC, Intel Xeon).", "HSE06 single point, 4 runs (165 atoms): 405 to 463 s each on 16 vCPUs (AMD EPYC)."]}